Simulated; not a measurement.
{"series": "A molecule breaks one of a surface atom's bonds (the etchant: H₂O; the proton's relay: H₂O; the surface: Si₀.₅Ge₀.₅(100)-(2×1), with one H on each dimer atom; the site: 4; the atom's end groups at first: (OH); the kind of bond: one to the solid; the earlier steps' gas: H₂O)", "what_changes": "the number of earlier steps on that atom, and where an atom has unlike bonds the one that breaks", "about": "These values are gathered from the members' own records, and the series may have further members that aren't given here. A pair of members is compared in the methods that have both. The methods disagree on it if two put it in opposite orders, each by more than any stated margin, and it's otherwise too close to tell if one is within that margin. Signs are counted likewise. A percentage is null where the mean size is within the margin. Agreement between methods doesn't show that they're right.", "quantities": [{"quantity": "the barrier from the lowest earlier minimum on the surface to the saddle, in eV", "methods_and_checks": ["Plane-wave PAW DFT on slabs in VASP 6.6.1, with no zero-point terms. A learned potential proposed the structures, r²SCAN+rVV10 converged them, and any other method is a single point on those. Where 17 saddles from the same search were set against experiments, mostly for small molecules on silicon and metals, r²SCAN+rVV10's energy from the gas was off by 0.38 eV on average (70% of their mean size), and too low in 16. Against seven measured activation energies of eliminations from silanes, halodisilanes and germanes in the gas, r²SCAN+rVV10 with zero-point terms was off by 0.18 eV on average (8%), and missed our mark on the changes between like reactions (0.28 eV off, or about 100% of their mean size). On those molecules ωB97M-V (7%) and CCSD(T) (5%) met our marks. The highest step of one atom's removal didn't predict the measured activation energies of eight whole etches of Si and SiO₂, and missed our mark. Three of those, all by halogens or their atoms, had a stage for which no path to a stable product was found, and the other five were off by 0.8 eV on average (about 80%). These checks, and any counts of repeated searches, are from calculations in our DFT code, another code. The quickest 26 of 28 steps that were searched afresh in both codes had the same sort of outcome, though in one a search found only a part of the path. Their r²SCAN+rVV10 barriers and other energies differed by a mean 0.018 eV (under 2%), and by at most 0.05 eV but for two reaction energies (0.13 and 0.28 eV), whose searches probably found different products. The other 2 weren't compared. RPBE has no dispersion term, so can put a state that dispersion binds, as it does a large adsorbed molecule, far too high. The methods' agreement is therefore also counted without it. A value “on a cluster” is a hybrid's on the slab, corrected to the named method on a cluster that is cut from it, and so isn't independent of that hybrid's."], "members": [{"member": "0, (*Ge)₂(*GeH)Si(OH), bond to *Ge (a back bond)", "note": "Its own record lists a doubt.", "r²SCAN+rVV10": 1.4, "HSE06-D3(BJ)": 1.57, "rev-vdW-DF2": 1.34, "RPBE": 1.69, "ωB97M-V on a cluster": 1.6}, {"member": "0, (*Ge)₂(*GeH)Si(OH), bond to *GeH (a dimer bond)", "note": "Its own record lists a doubt.", "r²SCAN+rVV10": 0.97, "HSE06-D3(BJ)": 1.05, "rev-vdW-DF2": 0.94, "RPBE": 1.42, "ωB97M-V on a cluster": 1.03}, {"member": "1, (*Ge)₂Si(OH)₂, bond to *Ge (a back bond)", "note": "Only a part of the step has a saddle."}, {"member": "2, (*Ge)Si(OH)₃, bond to *Ge (a back bond)", "note": "Its own record lists a doubt. Earlier steps left its group in a pit, and the value includes the relief of any strain there.", "r²SCAN+rVV10": 0.76, "HSE06-D3(BJ)": 0.86, "rev-vdW-DF2": 0.75, "RPBE": 0.87, "ωB97M-V on a cluster": 0.8}], "agreement": {"margin": 0.03, "all methods but RPBE and ωB97M-V on a cluster": {"on_each_member's_sign": {"agree": 3, "disagree": 0}, "on_each_pair's_order": {"agree": 3, "disagree": 0}}, "all methods": {"on_each_member's_sign": {"agree": 3, "disagree": 0}, "on_each_pair's_order": {"agree": 3, "disagree": 0}}, "HSE06-D3(BJ) against r²SCAN+rVV10": {"on_each_member's_sign": {"agree": 3, "disagree": 0}, "on_each_pair's_order": {"agree": 3, "disagree": 0}, "mean_difference": 0.117, "mean_absolute_difference_as_percent_of_the_mean_size": 11.2, "mean_absolute_difference_in_changes_between_members_as_percent_of_their_mean_size": 14.1}, "rev-vdW-DF2 against r²SCAN+rVV10": {"on_each_member's_sign": {"agree": 3, "disagree": 0}, "on_each_pair's_order": {"agree": 3, "disagree": 0}, "mean_difference": -0.0333, "mean_absolute_difference_as_percent_of_the_mean_size": 3.2, "mean_absolute_difference_in_changes_between_members_as_percent_of_their_mean_size": 7.8}, "RPBE against r²SCAN+rVV10": {"on_each_member's_sign": {"agree": 3, "disagree": 0}, "on_each_pair's_order": {"agree": 3, "disagree": 0}, "mean_difference": 0.283, "mean_absolute_difference_as_percent_of_the_mean_size": 27.2, "mean_absolute_difference_in_changes_between_members_as_percent_of_their_mean_size": 53.1}, "ωB97M-V on a cluster against r²SCAN+rVV10": {"on_each_member's_sign": {"agree": 3, "disagree": 0}, "on_each_pair's_order": {"agree": 3, "disagree": 0}, "mean_difference": 0.1, "mean_absolute_difference_as_percent_of_the_mean_size": 9.6, "mean_absolute_difference_in_changes_between_members_as_percent_of_their_mean_size": 25.0}}}, {"quantity": "the largest rise on the whole way from the reactants to the products, any desorption included, in eV", "methods_and_checks": ["Plane-wave PAW DFT on slabs in VASP 6.6.1, with no zero-point terms. A learned potential proposed the structures, r²SCAN+rVV10 converged them, and any other method is a single point on those. Where 17 saddles from the same search were set against experiments, mostly for small molecules on silicon and metals, r²SCAN+rVV10's energy from the gas was off by 0.38 eV on average (70% of their mean size), and too low in 16. Against seven measured activation energies of eliminations from silanes, halodisilanes and germanes in the gas, r²SCAN+rVV10 with zero-point terms was off by 0.18 eV on average (8%), and missed our mark on the changes between like reactions (0.28 eV off, or about 100% of their mean size). On those molecules ωB97M-V (7%) and CCSD(T) (5%) met our marks. The highest step of one atom's removal didn't predict the measured activation energies of eight whole etches of Si and SiO₂, and missed our mark. Three of those, all by halogens or their atoms, had a stage for which no path to a stable product was found, and the other five were off by 0.8 eV on average (about 80%). These checks, and any counts of repeated searches, are from calculations in our DFT code, another code. The quickest 26 of 28 steps that were searched afresh in both codes had the same sort of outcome, though in one a search found only a part of the path. Their r²SCAN+rVV10 barriers and other energies differed by a mean 0.018 eV (under 2%), and by at most 0.05 eV but for two reaction energies (0.13 and 0.28 eV), whose searches probably found different products. The other 2 weren't compared. RPBE has no dispersion term, so can put a state that dispersion binds, as it does a large adsorbed molecule, far too high. The methods' agreement is therefore also counted without it. A value “on a cluster” is a hybrid's on the slab, corrected to the named method on a cluster that is cut from it, and so isn't independent of that hybrid's."], "members": [{"member": "0, (*Ge)₂(*GeH)Si(OH), bond to *Ge (a back bond)", "note": "Its own record lists a doubt.", "r²SCAN+rVV10": 1.4, "HSE06-D3(BJ)": 1.57, "rev-vdW-DF2": 1.34, "RPBE": 1.69, "ωB97M-V on a cluster": 1.6}, {"member": "0, (*Ge)₂(*GeH)Si(OH), bond to *GeH (a dimer bond)", "note": "Its own record lists a doubt.", "r²SCAN+rVV10": 0.97, "HSE06-D3(BJ)": 1.05, "rev-vdW-DF2": 0.94, "RPBE": 1.42, "ωB97M-V on a cluster": 1.03}, {"member": "1, (*Ge)₂Si(OH)₂, bond to *Ge (a back bond)", "note": "Only a part of the step has a saddle."}, {"member": "2, (*Ge)Si(OH)₃, bond to *Ge (a back bond)", "note": "Its own record lists a doubt. Earlier steps left its group in a pit, and the value includes the relief of any strain there. It includes the relay's own desorption.", "r²SCAN+rVV10": 0.8, "HSE06-D3(BJ)": 0.86, "rev-vdW-DF2": 0.75, "RPBE": 0.87, "ωB97M-V on a cluster": 0.8}], "agreement": {"margin": 0.03, "all methods but RPBE and ωB97M-V on a cluster": {"on_each_member's_sign": {"agree": 3, "disagree": 0}, "on_each_pair's_order": {"agree": 3, "disagree": 0}}, "all methods": {"on_each_member's_sign": {"agree": 3, "disagree": 0}, "on_each_pair's_order": {"agree": 3, "disagree": 0}}, "HSE06-D3(BJ) against r²SCAN+rVV10": {"on_each_member's_sign": {"agree": 3, "disagree": 0}, "on_each_pair's_order": {"agree": 3, "disagree": 0}, "mean_difference": 0.103, "mean_absolute_difference_as_percent_of_the_mean_size": 9.8, "mean_absolute_difference_in_changes_between_members_as_percent_of_their_mean_size": 18.3}, "rev-vdW-DF2 against r²SCAN+rVV10": {"on_each_member's_sign": {"agree": 3, "disagree": 0}, "on_each_pair's_order": {"agree": 3, "disagree": 0}, "mean_difference": -0.0467, "mean_absolute_difference_as_percent_of_the_mean_size": 4.4, "mean_absolute_difference_in_changes_between_members_as_percent_of_their_mean_size": 5.0}, "RPBE against r²SCAN+rVV10": {"on_each_member's_sign": {"agree": 3, "disagree": 0}, "on_each_pair's_order": {"agree": 3, "disagree": 0}, "mean_difference": 0.27, "mean_absolute_difference_as_percent_of_the_mean_size": 25.6, "mean_absolute_difference_in_changes_between_members_as_percent_of_their_mean_size": 63.3}, "ωB97M-V on a cluster against r²SCAN+rVV10": {"on_each_member's_sign": {"agree": 3, "disagree": 0}, "on_each_pair's_order": {"agree": 3, "disagree": 0}, "mean_difference": 0.0867, "mean_absolute_difference_as_percent_of_the_mean_size": 8.2, "mean_absolute_difference_in_changes_between_members_as_percent_of_their_mean_size": 33.3}}}, {"quantity": "the saddle's energy from the gas, in eV", "methods_and_checks": ["Plane-wave PAW DFT on slabs in VASP 6.6.1, with no zero-point terms. A learned potential proposed the structures, r²SCAN+rVV10 converged them, and any other method is a single point on those. Where 17 saddles from the same search were set against experiments, mostly for small molecules on silicon and metals, r²SCAN+rVV10's energy from the gas was off by 0.38 eV on average (70% of their mean size), and too low in 16. Against seven measured activation energies of eliminations from silanes, halodisilanes and germanes in the gas, r²SCAN+rVV10 with zero-point terms was off by 0.18 eV on average (8%), and missed our mark on the changes between like reactions (0.28 eV off, or about 100% of their mean size). On those molecules ωB97M-V (7%) and CCSD(T) (5%) met our marks. The highest step of one atom's removal didn't predict the measured activation energies of eight whole etches of Si and SiO₂, and missed our mark. Three of those, all by halogens or their atoms, had a stage for which no path to a stable product was found, and the other five were off by 0.8 eV on average (about 80%). These checks, and any counts of repeated searches, are from calculations in our DFT code, another code. The quickest 26 of 28 steps that were searched afresh in both codes had the same sort of outcome, though in one a search found only a part of the path. Their r²SCAN+rVV10 barriers and other energies differed by a mean 0.018 eV (under 2%), and by at most 0.05 eV but for two reaction energies (0.13 and 0.28 eV), whose searches probably found different products. The other 2 weren't compared. RPBE has no dispersion term, so can put a state that dispersion binds, as it does a large adsorbed molecule, far too high. The methods' agreement is therefore also counted without it. A value “on a cluster” is a hybrid's on the slab, corrected to the named method on a cluster that is cut from it, and so isn't independent of that hybrid's."], "members": [{"member": "0, (*Ge)₂(*GeH)Si(OH), bond to *Ge (a back bond)", "note": "Its own record lists a doubt.", "r²SCAN+rVV10": 0.39, "HSE06-D3(BJ)": 0.66, "rev-vdW-DF2": 0.43, "RPBE": 1.39, "ωB97M-V on a cluster": 0.71}, {"member": "0, (*Ge)₂(*GeH)Si(OH), bond to *GeH (a dimer bond)", "note": "Its own record lists a doubt.", "r²SCAN+rVV10": 0.03, "HSE06-D3(BJ)": 0.19, "rev-vdW-DF2": 0.09, "RPBE": 1.05, "ωB97M-V on a cluster": 0.19}, {"member": "1, (*Ge)₂Si(OH)₂, bond to *Ge (a back bond)", "note": "Only a part of the step has a saddle."}, {"member": "2, (*Ge)Si(OH)₃, bond to *Ge (a back bond)", "note": "Its own record lists a doubt. Earlier steps left its group in a pit, and the value includes the relief of any strain there.", "r²SCAN+rVV10": -0.28, "HSE06-D3(BJ)": -0.12, "rev-vdW-DF2": -0.24, "RPBE": 0.38, "ωB97M-V on a cluster": -0.11}], "agreement": {"margin": 0.03, "all methods but RPBE and ωB97M-V on a cluster": {"on_each_member's_sign": {"agree": 2, "disagree": 0, "too_close_to_tell": 1}, "on_each_pair's_order": {"agree": 3, "disagree": 0}}, "all methods": {"on_each_member's_sign": {"agree": 1, "disagree": 1, "too_close_to_tell": 1}, "on_each_pair's_order": {"agree": 3, "disagree": 0}}, "HSE06-D3(BJ) against r²SCAN+rVV10": {"on_each_member's_sign": {"agree": 2, "disagree": 0, "too_close_to_tell": 1}, "on_each_pair's_order": {"agree": 3, "disagree": 0}, "mean_difference": 0.197, "mean_absolute_difference_as_percent_of_the_mean_size": 84.3, "mean_absolute_difference_in_changes_between_members_as_percent_of_their_mean_size": 16.4}, "rev-vdW-DF2 against r²SCAN+rVV10": {"on_each_member's_sign": {"agree": 2, "disagree": 0, "too_close_to_tell": 1}, "on_each_pair's_order": {"agree": 3, "disagree": 0}, "mean_difference": 0.0467, "mean_absolute_difference_as_percent_of_the_mean_size": 20.0, "mean_absolute_difference_in_changes_between_members_as_percent_of_their_mean_size": 3.0}, "RPBE against r²SCAN+rVV10": {"on_each_member's_sign": {"agree": 1, "disagree": 1, "too_close_to_tell": 1}, "on_each_pair's_order": {"agree": 3, "disagree": 0}, "mean_difference": 0.893, "mean_absolute_difference_as_percent_of_the_mean_size": 382.9, "mean_absolute_difference_in_changes_between_members_as_percent_of_their_mean_size": 53.7}, "ωB97M-V on a cluster against r²SCAN+rVV10": {"on_each_member's_sign": {"agree": 2, "disagree": 0, "too_close_to_tell": 1}, "on_each_pair's_order": {"agree": 3, "disagree": 0}, "mean_difference": 0.217, "mean_absolute_difference_as_percent_of_the_mean_size": 92.9, "mean_absolute_difference_in_changes_between_members_as_percent_of_their_mean_size": 23.9}}}, {"quantity": "the adsorption energy, in eV", "methods_and_checks": ["Plane-wave PAW DFT on slabs in VASP 6.6.1, with no zero-point terms. A learned potential proposed the structures, r²SCAN+rVV10 converged them, and any other method is a single point on those. Where 17 saddles from the same search were set against experiments, mostly for small molecules on silicon and metals, r²SCAN+rVV10's energy from the gas was off by 0.38 eV on average (70% of their mean size), and too low in 16. Against seven measured activation energies of eliminations from silanes, halodisilanes and germanes in the gas, r²SCAN+rVV10 with zero-point terms was off by 0.18 eV on average (8%), and missed our mark on the changes between like reactions (0.28 eV off, or about 100% of their mean size). On those molecules ωB97M-V (7%) and CCSD(T) (5%) met our marks. The highest step of one atom's removal didn't predict the measured activation energies of eight whole etches of Si and SiO₂, and missed our mark. Three of those, all by halogens or their atoms, had a stage for which no path to a stable product was found, and the other five were off by 0.8 eV on average (about 80%). These checks, and any counts of repeated searches, are from calculations in our DFT code, another code. The quickest 26 of 28 steps that were searched afresh in both codes had the same sort of outcome, though in one a search found only a part of the path. Their r²SCAN+rVV10 barriers and other energies differed by a mean 0.018 eV (under 2%), and by at most 0.05 eV but for two reaction energies (0.13 and 0.28 eV), whose searches probably found different products. The other 2 weren't compared. RPBE has no dispersion term, so can put a state that dispersion binds, as it does a large adsorbed molecule, far too high. The methods' agreement is therefore also counted without it. A value “on a cluster” is a hybrid's on the slab, corrected to the named method on a cluster that is cut from it, and so isn't independent of that hybrid's."], "members": [{"member": "0, (*Ge)₂(*GeH)Si(OH), bond to *Ge (a back bond)", "note": "Its own record lists a doubt.", "r²SCAN+rVV10": -1.01, "HSE06-D3(BJ)": -0.92, "rev-vdW-DF2": -0.91, "RPBE": -0.3, "ωB97M-V on a cluster": -0.89}, {"member": "0, (*Ge)₂(*GeH)Si(OH), bond to *GeH (a dimer bond)", "note": "Its own record lists a doubt.", "r²SCAN+rVV10": -0.94, "HSE06-D3(BJ)": -0.87, "rev-vdW-DF2": -0.85, "RPBE": -0.37, "ωB97M-V on a cluster": -0.84}, {"member": "1, (*Ge)₂Si(OH)₂, bond to *Ge (a back bond)", "note": "Its own record lists a doubt.", "r²SCAN+rVV10": -1.1, "HSE06-D3(BJ)": -1.03, "rev-vdW-DF2": -1.04, "RPBE": -0.47, "ωB97M-V on a cluster": -0.97}, {"member": "2, (*Ge)Si(OH)₃, bond to *Ge (a back bond)", "note": "Its own record lists a doubt. Earlier steps left its group in a pit, and the value includes the relief of any strain there.", "r²SCAN+rVV10": -1.04, "HSE06-D3(BJ)": -0.98, "rev-vdW-DF2": -0.99, "RPBE": -0.49, "ωB97M-V on a cluster": -0.91}], "agreement": {"margin": 0.03, "all methods but RPBE and ωB97M-V on a cluster": {"on_each_member's_sign": {"agree": 4, "disagree": 0}, "on_each_pair's_order": {"agree": 5, "disagree": 0, "too_close_to_tell": 1}}, "all methods": {"on_each_member's_sign": {"agree": 4, "disagree": 0}, "on_each_pair's_order": {"agree": 3, "disagree": 1, "too_close_to_tell": 2}}, "HSE06-D3(BJ) against r²SCAN+rVV10": {"on_each_member's_sign": {"agree": 4, "disagree": 0}, "on_each_pair's_order": {"agree": 5, "disagree": 0, "too_close_to_tell": 1}, "mean_difference": 0.0725, "mean_absolute_difference_as_percent_of_the_mean_size": 7.1, "mean_absolute_difference_in_changes_between_members_as_percent_of_their_mean_size": 17.6}, "rev-vdW-DF2 against r²SCAN+rVV10": {"on_each_member's_sign": {"agree": 4, "disagree": 0}, "on_each_pair's_order": {"agree": 5, "disagree": 0, "too_close_to_tell": 1}, "mean_difference": 0.075, "mean_absolute_difference_as_percent_of_the_mean_size": 7.3, "mean_absolute_difference_in_changes_between_members_as_percent_of_their_mean_size": 35.3}, "RPBE against r²SCAN+rVV10": {"on_each_member's_sign": {"agree": 4, "disagree": 0}, "on_each_pair's_order": {"agree": 3, "disagree": 1, "too_close_to_tell": 2}, "mean_difference": 0.615, "mean_absolute_difference_as_percent_of_the_mean_size": 60.1, "mean_absolute_difference_in_changes_between_members_as_percent_of_their_mean_size": 105.9}, "ωB97M-V on a cluster against r²SCAN+rVV10": {"on_each_member's_sign": {"agree": 4, "disagree": 0}, "on_each_pair's_order": {"agree": 5, "disagree": 0, "too_close_to_tell": 1}, "mean_difference": 0.12, "mean_absolute_difference_as_percent_of_the_mean_size": 11.7, "mean_absolute_difference_in_changes_between_members_as_percent_of_their_mean_size": 19.6}}}, {"quantity": "the reaction energy, in eV", "methods_and_checks": ["Plane-wave PAW DFT on slabs in VASP 6.6.1, with no zero-point terms. A learned potential proposed the structures, r²SCAN+rVV10 converged them, and any other method is a single point on those. Where 17 saddles from the same search were set against experiments, mostly for small molecules on silicon and metals, r²SCAN+rVV10's energy from the gas was off by 0.38 eV on average (70% of their mean size), and too low in 16. Against seven measured activation energies of eliminations from silanes, halodisilanes and germanes in the gas, r²SCAN+rVV10 with zero-point terms was off by 0.18 eV on average (8%), and missed our mark on the changes between like reactions (0.28 eV off, or about 100% of their mean size). On those molecules ωB97M-V (7%) and CCSD(T) (5%) met our marks. The highest step of one atom's removal didn't predict the measured activation energies of eight whole etches of Si and SiO₂, and missed our mark. Three of those, all by halogens or their atoms, had a stage for which no path to a stable product was found, and the other five were off by 0.8 eV on average (about 80%). These checks, and any counts of repeated searches, are from calculations in our DFT code, another code. The quickest 26 of 28 steps that were searched afresh in both codes had the same sort of outcome, though in one a search found only a part of the path. Their r²SCAN+rVV10 barriers and other energies differed by a mean 0.018 eV (under 2%), and by at most 0.05 eV but for two reaction energies (0.13 and 0.28 eV), whose searches probably found different products. The other 2 weren't compared. RPBE has no dispersion term, so can put a state that dispersion binds, as it does a large adsorbed molecule, far too high. The methods' agreement is therefore also counted without it. A value “on a cluster” is a hybrid's on the slab, corrected to the named method on a cluster that is cut from it, and so isn't independent of that hybrid's."], "members": [{"member": "0, (*Ge)₂(*GeH)Si(OH), bond to *Ge (a back bond)", "note": "Its own record lists a doubt. It's to the lowest product found. The path's own is -0.38 eV in r²SCAN+rVV10.", "r²SCAN+rVV10": -0.44, "HSE06-D3(BJ)": -0.25, "rev-vdW-DF2": -0.34, "RPBE": 0.1}, {"member": "0, (*Ge)₂(*GeH)Si(OH), bond to *GeH (a dimer bond)", "note": "Its own record lists a doubt. It's to the lowest product found. The path's own is -1.00 eV in r²SCAN+rVV10.", "r²SCAN+rVV10": -1.06, "HSE06-D3(BJ)": -0.92, "rev-vdW-DF2": -0.9, "RPBE": -0.36}, {"member": "1, (*Ge)₂Si(OH)₂, bond to *Ge (a back bond)", "note": "Its own record lists a doubt.", "r²SCAN+rVV10": -0.77, "HSE06-D3(BJ)": -0.61, "rev-vdW-DF2": -0.64, "RPBE": -0.24, "ωB97M-V on a cluster": -0.78}, {"member": "2, (*Ge)Si(OH)₃, bond to *Ge (a back bond)", "note": "Its own record lists a doubt. Earlier steps left its group in a pit, and the value includes the relief of any strain there.", "r²SCAN+rVV10": -0.9, "HSE06-D3(BJ)": -0.71, "rev-vdW-DF2": -0.72, "RPBE": -1.37, "ωB97M-V on a cluster": -0.89}], "agreement": {"margin": 0.03, "all methods but RPBE and ωB97M-V on a cluster": {"on_each_member's_sign": {"agree": 4, "disagree": 0}, "on_each_pair's_order": {"agree": 6, "disagree": 0}}, "all methods": {"on_each_member's_sign": {"agree": 3, "disagree": 1}, "on_each_pair's_order": {"agree": 5, "disagree": 1}}, "HSE06-D3(BJ) against r²SCAN+rVV10": {"on_each_member's_sign": {"agree": 4, "disagree": 0}, "on_each_pair's_order": {"agree": 6, "disagree": 0}, "mean_difference": 0.17, "mean_absolute_difference_as_percent_of_the_mean_size": 21.5, "mean_absolute_difference_in_changes_between_members_as_percent_of_their_mean_size": 9.0}, "rev-vdW-DF2 against r²SCAN+rVV10": {"on_each_member's_sign": {"agree": 4, "disagree": 0}, "on_each_pair's_order": {"agree": 6, "disagree": 0}, "mean_difference": 0.143, "mean_absolute_difference_as_percent_of_the_mean_size": 18.0, "mean_absolute_difference_in_changes_between_members_as_percent_of_their_mean_size": 13.6}, "RPBE against r²SCAN+rVV10": {"on_each_member's_sign": {"agree": 3, "disagree": 1}, "on_each_pair's_order": {"agree": 5, "disagree": 1}, "mean_difference": 0.325, "mean_absolute_difference_as_percent_of_the_mean_size": 70.7, "mean_absolute_difference_in_changes_between_members_as_percent_of_their_mean_size": 176.9}, "ωB97M-V on a cluster against r²SCAN+rVV10": {"on_each_member's_sign": {"agree": 2, "disagree": 0}, "on_each_pair's_order": {"agree": 1, "disagree": 0}, "mean_difference": 0.0, "mean_absolute_difference_as_percent_of_the_mean_size": 1.2, "mean_absolute_difference_in_changes_between_members_as_percent_of_their_mean_size": 15.4}}}]}